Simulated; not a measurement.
{"formula": "FrIn3Cl8", "space_group": "P-3m1", "property": "relaxed structure and formation energy", "method": {"name": "r²SCAN+rVV10", "program": "dft", "known_error": "On compounds with a large volume per atom in our tests, it missed measured formation enthalpies by 0.06 eV per atom and volumes by 1.7% on average."}, "notes": ["A learned potential took the relaxation's first steps, and DFT finished it. No distortion of lower symmetry was looked for, except any that an order of spins or orbitals brings, so the crystal may be unstable against one.", "The values with spin–orbit coupling rest on a further run, with no atom moved. All the others leave it out.", "The hull is built from a list of measured and predicted phases of these elements, in the same method. Most of those were relaxed by a learned potential and then loosely by DFT, which in a few left the potential's cell as it was.", "A label such as In1 counts that element's sites, in the structure's order.", "The formation energy is relative to bcc Fr (a calculated form, as the solid has never been made), fcc In and Cl₂ molecules.", "Our list of phases has no other structure of this formula, so none was compared.", "Nearly all the compounds of Fr from which the hull is built are copies of like elements' compounds, so a missing competing phase is likelier than usual.", "Francium has no stable isotope, so this crystal is radioactive.", "The gap of a halide in r²SCAN+rVV10 is typically 25 to 35% too narrow, by our tests."], "values": {"formation_energy_eV_per_atom": -1.442, "energy_above_hull_meV_per_atom": 123, "band_gap_eV": 2.88, "gap_is_direct": false, "least_direct_gap_eV": 3.12, "density_g_per_cm3": 2.81, "volume_Å3_per_atom": 41.96, "magnetic_order": "none", "formation_energy_with_spin_orbit_eV_per_atom": -1.44, "band_gap_with_spin_orbit_eV": 2.88, "least_direct_gap_with_spin_orbit_eV": 3.1, "dimensions_of_bonding": 3, "is_polar": false, "nearest_neighbours_Å": {"In–Cl": 2.36, "Fr–Cl": 3.57}, "neighbours": {"Fr": "12 Cl (6 at 3.57 and 6 at 4.34 Å) [distorted FrCl₁₂ icosahedron]", "In1": "6 Cl at 3.11 Å", "In2": "4 Cl (1 at 2.36 and 3 at 2.38 Å) [InCl₄ tetrahedron]", "Cl1": "1 In at 2.36 Å and 3 Fr at 4.34 Å", "Cl2": "2 In at 2.38 and 3.11 Å (153° apart) and 1 Fr at 3.57 Å"}, "lowest_mixture_of_other_formulas": [{"formula": "InCl3", "space_group": "C2/m", "share_of_atoms": 0.389, "formation_energy_eV_per_atom": -1.461, "structure_is_by_analogy": true}, {"formula": "Fr3In2Cl9", "space_group": "R-3c", "share_of_atoms": 0.389, "formation_energy_eV_per_atom": -1.916, "structure_is_by_analogy": true}, {"formula": "In7Cl9", "space_group": "Pa-3", "share_of_atoms": 0.222, "formation_energy_eV_per_atom": -1.137, "structure_is_from": "the Materials Project"}], "energy_above_that_mixture_meV_per_atom": 123}, "structure": {"cell": {"a": 7.489, "c": 10.367}, "sites": [["Fr", "1a", 0, 0, 0], ["In", "1b", 0, 0, 0.5], ["In", "2d", "1/3", "2/3", 0.1974], ["Cl", "2d", "1/3", "2/3", 0.9694], ["Cl", "6i", 0.162, 0.838, 0.2788]], "relaxed_in": "r²SCAN+rVV10", "before_relaxation": {"source": "a guess, made by putting other elements into another crystal's structure, with its cell estimated from like compounds, by learned potentials and a fit to DFT's volumes", "space_group": "P-3m1", "cell": {"a": 7.62, "c": 10.305}, "sites": [["Fr", "1a", 0, 0, 0], ["In", "1b", 0, 0, 0.5], ["In", "2d", "1/3", "2/3", 0.1951], ["Cl", "2d", "1/3", "2/3", 0.9647], ["Cl", "6i", 0.1634, 0.8366, 0.2764]]}}, "notes_on_the_results": {"notes": ["Through its 6 Cl, In1 shares corners with 6 In (In–Cl–In 153°). Through its 4 Cl, In2 shares corners with 3 In (In–Cl–In 153°). That count leaves out Fr.", "The relaxed crystal is itself among the listed phases, one built by analogy with a form of CsIn₃Cl₈.", "No moments survive from a start with parallel spins.", "The band gap is indirect, from K to A. The least direct gap lies at A."]}, "run_times": {"relaxation_and_ground_state": ["The learned potential PET-MAD, first guess at the structure, which DFT may not use (12 atoms): 12 s on 4 vCPUs (AMD EPYC).", "r²SCAN+rVV10 single point, 2 runs (12 atoms, 18 k-points): 61 s and 2.1 min (spin-polarised) on 4 vCPUs (Intel Xeon).", "r²SCAN+rVV10 relaxation (12 atoms, 18 k-points, 8 steps): 2.0 min on 4 vCPUs (Intel Xeon).", "r²SCAN+rVV10 relaxation (12 atoms, 100 k-points, 2 steps): 32 s on 16 vCPUs (Intel Xeon).", "r²SCAN+rVV10 single point with band energies (12 atoms, 18 k-points, bands at 25 k-points): 13 s on 16 vCPUs (Intel Xeon).", "r²SCAN+rVV10 single point with band energies (12 atoms, 18 k-points, bands at 8 k-points): 2.9 min on 4 vCPUs (Intel Xeon).", "r²SCAN+rVV10+SOC single point with band energies (12 atoms, 18 k-points, bands at 9 k-points): 74 s on 16 vCPUs (Intel Xeon).", "Together these used 65 vCPU-minutes."]}}